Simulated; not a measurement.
{"molecule": "SiH2ClI", "what": "The cross section and rate for the ionisation of chloroiodosilane by electrons, with its polarisability, in the gas", "formula": "H2ClISi", "about": "Each species is calculated as one molecule in vacuum, in its lowest form found. Molecules are chosen to fill series, and some have never been made.", "series": ["The ions of SiClIX2, in the gas", "The ions of SiH2IX, in the gas", "The ions of SiH2ClX, in the gas", "The ions of SiHₙClI, in the gas"], "method": {"structure": "The lowest form found of the neutral, a singlet, from starts that the learned potential OrbMol-v2 proposed. It was relaxed in ωB97X-D3(BJ), in PySCF.", "cross_section": "The binary-encounter-Bethe (BEB) model of Kim and Rudd (Phys. Rev. A 50, 3954), a formula with no fitted constant, on the binding and kinetic energies of Hartree–Fock orbitals from PySCF 2.15.1. Those are in def2-TZVP. The level with the largest share (93%) of the orbital that ωB97X-D3(BJ)'s ion lacks is moved to ωB97M-V's vertical ionisation energy, as is any that lies above that, and the others keep Hartree–Fock's energies, which are often too deep. The rates depend strongly on those levels, so they're rougher than the peak. It's the total over all the ions that a collision gives, but leaves out excitation followed by autoionisation. Orbitals of like energies are listed together. Atoms beyond Ne have that basis uncontracted, and SBKJC core potentials, after Huo and Kim (Chem. Phys. Lett. 319, 576). Ionisation from those cores is left out.", "on_G₀W₀'s_levels": "The same sum, on ωB97X-D3(BJ)'s orbitals in that basis, with their binding energies from PySCF's G₀W₀ (density-fitted, by analytic continuation), and with no level moved. Each estimates a band of the photoelectron spectrum, without spin–orbit coupling, though beyond about 20 eV a real band often breaks up into satellites. Levels that DFT puts deeper than 40 eV only keep DFT's energies, and are marked so. A level's make-up is Löwdin's, in the free atoms' orbitals.", "dipole_and_polarisability": "ωB97M-V without its VV10 term, in PySCF, with all electrons in x2c-TZVPPall and diffuse functions. The polarisability is the electronic part alone, from the dipole in small static fields."}, "checks_against_measurements": ["On 13 measured peak cross sections of main-group molecules (etchants, CO2 and halides of Si, Ga, Ge and Sn), BEB on Hartree–Fock's levels is off by a mean of 1.54 Å² (20.6%), and it misses the limits that were set beforehand (20% in values, 50% in their differences, and 85% of those with the right sign). Its mean signed error is -9.8%, and its largest is 3.71 Å². Its differences between related molecules are 38% off, and 10 of the 11 that are clearly not zero have the right sign. On those 13, BEB on G₀W₀'s levels is off by 22.7%, and misses the limits too. On 7 more (alcohols, oxides of nitrogen and C2H2), which are too few to judge, the two are off by 12.5% and 20.6%, or 16.1% and 19.5% with a rough value for SiMe4.", "The rates, and the cross sections away from the peak, aren't checked.", "On 240 measured photoelectron bands up to 20 eV, of 50 small closed-shell molecules with no metal (matched in order), G₀W₀ is off by a mean of 0.24 eV (1.6%) and at most 1.0 eV, which passes the limit of 3% that was set beforehand. On 58 measured first bands of closed shells, many with heavy atoms, G₀W₀ is off by a mean of 0.15 eV (1.3%) and at most 0.5 eV, which passes the limit of 3% that was set beforehand. Radicals' aren't checked.", "On 16 measured polarisabilities (of hydrides, halides, three metallocenes and OsO4), ωB97M-V is off by a mean of 0.31 Å³ (3.6%), which passes the limit of 6% that was set beforehand, as do its trends. It had no case like this one, so this counts as unchecked."], "vertical_ionisation_energy_eV": {"ωB97M-V": 9.9, "PBE0-D3(BJ)": 9.86, "r²SCAN-D4": 9.79, "B2GP-PLYP-D3(BJ)": 9.92, "CCSD(T)": 9.97}, "Hartree–Fock_orbitals_[binding_eV,kinetic_eV,electrons]": [[10.5, 13.6, 4, "moved to the ionisation energy"], [12.1, 18.3, 2], [12.7, 22.1, 2], [13.9, 18.9, 2], [15.0, 15.1, 2], [15.0, 20.3, 2], [19.5, 12.2, 2], [25.0, 9.7, 2], [30.3, 13.8, 2]], "BEB_cross_section_Å²": {"10 eV": 0.0413, "12 eV": 0.881, "15 eV": 2.61, "20 eV": 5.72, "30 eV": 9.49, "50 eV": 11.9, "70 eV": 11.9, "100 eV": 11.1, "200 eV": 8.2, "500 eV": 4.55, "1000 eV": 2.69}, "its_peak": {"eV": 60, "Å²": 12.0}, "BEB_rate_coefficient_for_Maxwellian_electrons_m³_per_s": {"kT = 2 eV": {"value": 4.5e-16, "with_the_methods'_highest_and_lowest_ionisation_energies": [4.3e-16, 4.8e-16]}, "kT = 3 eV": {"value": 3.5e-15, "with_the_methods'_highest_and_lowest_ionisation_energies": [3.4e-15, 3.6e-15]}, "kT = 5 eV": {"value": 2.1e-14, "with_the_methods'_highest_and_lowest_ionisation_energies": [2e-14, 2.1e-14]}, "kT = 10 eV": {"value": 9.8e-14, "with_the_methods'_highest_and_lowest_ionisation_energies": [9.7e-14, 9.9e-14]}}, "on_G₀W₀'s_levels": {"G₀W₀_levels_[binding_eV,kinetic_eV,electrons,make-up]": [[10.3, 14.1, 4, "91% I 5p"], [11.7, 19.5, 2, "45% Cl 3p, 37% I 5p"], [12.1, 22.2, 2, "75% Cl 3p"], [13.2, 17.7, 2, "49% Cl 3p, 27% I 5p"], [14.2, 16.0, 2, "34% Si 3p, 31% H 1s"], [14.2, 19.0, 2, "51% Cl 3p, 22% Si 3p"], [18.1, 12.2, 2, "35% Si 3s, 26% H 1s"], [21.7, 10.0, 2, "79% I 5s"], [25.8, 13.7, 2, "80% Cl 3s"]], "BEB_cross_section_Å²": {"12 eV": 0.687, "15 eV": 2.64, "20 eV": 5.94, "30 eV": 10.0, "50 eV": 12.5, "70 eV": 12.6, "100 eV": 11.6, "200 eV": 8.59, "500 eV": 4.75, "1000 eV": 2.81}, "its_peak": {"eV": 60, "Å²": 12.7}, "BEB_rate_coefficient_for_Maxwellian_electrons_m³_per_s": {"kT = 2 eV": 4e-16, "kT = 3 eV": 3.3e-15, "kT = 5 eV": 2.1e-14, "kT = 10 eV": 1e-13}, "agreement": "Its first level, at 10.25 eV, is 1% above ωB97M-V's vertical ionisation energy without its spin–orbit shift. Its peak is 5% above that on Hartree–Fock's levels, and its rate at kT = 3 eV is 4% below theirs."}, "in_ωB97M-V": {"dipole_moment_D": 1.01, "mean_polarisability_Å³": 11.1}, "atoms_in_ωB97X-D3(BJ)_Å": "Si 0.000 0.000 0.000; H 1.059 -0.822 -0.609; H 0.402 1.410 0.137; Cl -0.410 -0.744 1.857; I -1.960 -0.113 -1.392", "run_times": ["ωB97X-D3(BJ) relaxations of a neutral species, with its vibrations, and its single points in four functionals and with spin–orbit coupling, and its ions at that structure, its Hartree–Fock orbitals and its dipole in small fields, in PySCF (5 atoms): 238 s on 4 vCPUs (Intel Xeon).", "ωB97X-D3(BJ) single points of a neutral and its cation, with the neutral's Hartree–Fock orbitals and G0W0 levels, in PySCF (5 atoms): 38 s on 4 vCPUs (AMD EPYC)."]}